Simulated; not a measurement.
{"formula": "Cs2Pt(IO3)6", "space_group": "R-3", "property": "orbital make-up of the electronic states", "method": {"name": "r²SCAN, with Löwdin's projections of the states", "program": "our DFT code", "known_error": "In our tests on 61 crystals, our DFT code and VASP agreed within 0.05 eV on a centre and 1 point on a share nine times in ten, but another choice of orbitals often changes a share by 10 to 60% of itself, and typically moves a centre by 0.1 eV, or by 0.3 for an early metal's d and 0.7 for a metal's p."}, "notes": ["Our DFT code projects the states on free atoms' orbitals, made orthogonal by Löwdin's method, and our own script averages over energy, so counts and shares are approximate.", "A shell's centre is the mean energy of the middle 80% of its filled states, over all its element's atoms, and its marks are the means around their 10% and 90% points. Its count includes its share of the bonds, so a formally empty shell has one too.", "What a shell has below the lowest energy that is counted, as in the 2s bands of N, O and F, is left out, so its count can be short.", "Energies are from the valence-band top, and states are counted down to −12 eV, or −17 for Cs 5p. A shell may have gaps between its marks, so its centre is a mean and needn't be a level. Weight in a distant band can pull a mark far out, and the centre too.", "The shares of the highest filled and the lowest empty state are means over any states that are degenerate with them. Those within 0.3 eV can differ, since a flatter band nearby can outweigh that state.", "The rest of the states lies in shells that aren't named, such as most elements' outer s, or in no orbital, as between the atoms. Most metals' empty p shells aren't projected on, so their neighbours' counts and shares take in part of that weight.", "The empty d shell of Cs isn't projected on, so the other atoms' shares take in part of that weight.", "These states are calculated without spin–orbit coupling, which would split Cs 5p, I 5p and Pt 5d.", "The remaining notes are on the crystal's structure and ground state.", "In our tests on compounds of Rh, Ir, Pd, Pt or Au with oxygen or a halogen, the gap in r²SCAN was typically 30 to 50% narrower than HSE06's, which may itself be too wide.", "With spin–orbit coupling a gap in r²SCAN is usually too narrow, so it needn't be nearer the real one than the gap without."], "values": {"filled_shells": {"Cs 5p": {"electrons_per_atom": 6.0, "centre_eV": -5.65, "lower_mark_eV": -6.3, "upper_mark_eV": -4.2}, "Pt 5d": {"electrons_per_atom": 7.6, "centre_eV": -3.31, "lower_mark_eV": -6.8, "upper_mark_eV": -0.1}, "I 5p": {"electrons_per_atom": 2.3, "centre_eV": -5.13, "lower_mark_eV": -7.8, "upper_mark_eV": -2.2}, "O 2p": {"electrons_per_atom": 4.9, "centre_eV": -2.51, "lower_mark_eV": -6.0, "upper_mark_eV": -0.7}}, "shares_within_0.3_eV_of_the_valence_band_top_percent": {"O 2p": 60, "Pt 5d": 31, "I 5p": 3, "the rest": 5}, "shares_within_0.3_eV_of_the_conduction_band_bottom_percent": {"O 2p": 38, "Pt 5d": 38, "I 5p": 13, "the rest": 11}, "shares_of_the_highest_filled_state_percent": {"O 2p": 60, "Pt 5d": 32, "I 5p": 3, "the rest": 5}, "shares_of_the_lowest_empty_state_percent": {"O 2p": 37, "Pt 5d": 36, "I 5p": 16, "the rest": 11}}, "structure": {"cell": {"a": 11.678, "c": 11.729}, "sites": [["Cs", "6c", 0, 0, 0.3377], ["Pt", "3a", 0, 0, 0], ["I", "18f", 0.0278, 0.417, 0.7726], ["O", "18f", 0.0386, 0.5703, 0.3625], ["O", "18f", 0.0556, 0.5306, 0.1301], ["O", "18f", 0.0766, 0.9205, 0.1049]], "relaxed_in": "r²SCAN", "starting_structure": "a calculated one from the Materials Cloud three-dimensional crystals database, as copied in the data set Massive Atomic Diversity"}, "ground_state": {"method": "r²SCAN", "program": "our DFT code", "energy_above_hull_meV_per_atom": 0, "magnetic_order": "none"}, "notes_on_the_results": {"notes": ["The highest energy at which Cs 5p holds most of the states is −5.88 eV, with no empty range between that and the next filled states."]}, "run_times": {"this_property": ["Our DFT code, r²SCAN single point with density of states (27 atoms, 4×4×4 k-mesh, 8×8×8 k-mesh for the density of states): 62 s on 16 vCPUs (AMD EPYC)."]}}